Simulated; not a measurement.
{"formula": "CaAgSF", "space_group": "P4/nmm", "property": "effective masses", "method": {"name": "r²SCAN without spin–orbit coupling or phonons, as the bare bands' conductivity masses, averaged over each edge's carriers at 300 K", "program": "The DFT code and BoltzTraP2 26.3.1", "known_error": "In our tests against HSE06 with spin–orbit coupling, r²SCAN's mean masses were 8% off for the electrons of 12 semiconductors and 13% off for the holes of nine, which were mostly too light."}, "notes": ["A carrier's mass is the harmonic mean over directions.", "The distance to the next band is the least at one k-point, among the states within 0.1 eV of the edge.", "Spin–orbit coupling splits a degenerate valence top, and can make the holes' density-of-states mass lighter.", "Values are capped at 50 mₑ. A heavier mass is only rough, and the interpolation's noise can make it far too light.", "The remaining notes are on the crystal's structure and ground state.", "r²SCAN puts Cu's and Ag's filled d levels too high, so such a compound's gap is typically 0.6 to 1.1 eV too narrow, and can close."], "values": {"electron_mass_mₑ": 0.41, "electron_masses_by_direction_mₑ": {"in the ab plane": 0.37, "along c": 0.54}, "electron_density_of_states_mass_mₑ": 0.4, "effective_density_of_conduction_states_at_300_K_per_cm3": 6.4e+18, "conduction_bottom_at": "Γ", "distance_to_the_next_conduction_band_eV": 2.26, "hole_mass_mₑ": 1.3, "hole_masses_by_direction_mₑ": {"in the ab plane": 0.86, "along c": "over 50"}, "hole_density_of_states_mass_mₑ": 5.0, "effective_density_of_valence_states_at_300_K_per_cm3": 2.8e+20, "valence_top_at": "Γ", "distance_to_the_next_valence_band_eV": 0.0}, "structure": {"origin_choice": 2, "cell": {"a": 3.913, "c": 8.941}, "sites": [["Ag", "2a", 0.75, 0.25, 0], ["Ca", "2c", 0.25, 0.25, 0.3554], ["S", "2c", 0.25, 0.25, 0.7931], ["F", "2b", 0.75, 0.25, 0.5]], "relaxed_in": "r²SCAN", "starting_structure": "a calculated one from the Alexandria database"}, "ground_state": {"method": "r²SCAN", "program": "dft", "energy_above_hull_meV_per_atom": 39, "magnetic_order": "none"}, "notes_on_the_results": {"notes": ["Holes, whose edge lies at Γ: 0.86 mₑ in the ab plane and 89 along c, with a harmonic mean of 1.28. Their density-of-states mass, with all bands and valleys, is 4.96 mₑ. Two bands meet at the edge, to within 5 meV."]}, "run_times": {"this_property": ["r²SCAN single point with band energies, 3 runs (8 atoms, 64 k-points): from 6 s (bands at 1 k-point) to 10 s (bands at 131 k-points) on 4 vCPUs (AMD EPYC), summing to 24 s.", "r²SCAN single point with band energies, 4 runs (8 atoms, 64 k-points): from 6 s (bands at 244 k-points) to 8 s (bands at 320 k-points) on 16 vCPUs (AMD EPYC), summing to 28 s.", "BoltzTraP2, band interpolation and Boltzmann transport (8 atoms, 3 bands, 649 irreducible k-points): 26 s on 4 vCPUs (AMD EPYC).", "Together these used 11 vCPU-minutes."]}}